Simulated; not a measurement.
{"formula": "MgSnAsP", "space_group": "Cc", "property": "electronic permittivity and Born charges", "method": {"name": "HSE06 perturbation theory, with the ions held, on the structure from r²SCAN+rVV10", "program": "dft", "known_error": "In our tests of HSE06 on 19 crystals without moments, the electronic permittivity was typically 2% from the measured one, and at worst 35% too low."}, "notes": ["Those differ slightly, which adds to the error of any difference between the runs, and can by itself fail a check.", "The indices and the reflectance, at normal incidence, hold well below the gap and above the vibrations, and the polarisability is by Clausius and Mossotti's relation. A single permittivity is a mean over directions, and the single index and the reflectance follow from the mean electronic permittivity. The principal indices are listed lowest first, and the birefringence is their spread.", "Tensors have x along a and y in the plane of a and b, and a Born tensor is that of the atom at its site's listed position, with a row for each direction of the field.", "The structure's stability wasn't tested in HSE06.", "The values leave out spin–orbit coupling.", "The remaining notes are on the crystal's structure and ground state.", "The gap in r²SCAN+rVV10 is typically 20 to 30% too narrow, by our tests."], "caution": "Some of these results are doubtful; see the notes after them.", "values": {"electronic_permittivity": 8.48, "refractive_index": 2.91, "principal_refractive_indices": [2.876, 2.88, 2.979], "birefringence": 0.102, "reflectance_below_the_gap": 0.239, "electronic_polarisability_Å3_per_formula_unit": 17.7, "electronic_permittivity_tensor": [[8.27, 0, -0.01], [0, 8.29, 0], [-0.01, 0, 8.87]], "born_charges_e": [{"site": "Mg", "mean": 1.88, "tensor": [[2.02, -0.36, -0.02], [0.35, 2.02, -0.02], [-0.02, -0.02, 1.61]]}, {"site": "Sn", "mean": 2.52, "tensor": [[2.4, -0.62, -0.02], [0.62, 2.41, 0.03], [0.06, 0, 2.75]]}, {"site": "As", "mean": -2.01, "tensor": [[-2.04, 0.1, 0], [0.1, -2.03, -0.08], [0.04, -0.18, -1.95]]}, {"site": "P", "mean": -2.4, "tensor": [[-2.39, -0.09, 0.04], [-0.09, -2.4, 0.12], [-0.08, 0.04, -2.41]]}]}, "structure": {"cell": {"a": 8.455, "b": 8.457, "c": 7.181, "beta": 125.78}, "sites": [["Mg", "4a", 0, 0.1332, 0], ["Sn", "4a", 0.0102, 0.3784, 0.5001], ["As", "4a", 0.131, 0.1234, 0.7495], ["P", "4a", 0.1301, 0.3782, 0.2507]], "relaxed_in": "r²SCAN+rVV10", "starting_structure": "a calculated one from the Open Quantum Materials Database"}, "ground_state": {"method": "r²SCAN+rVV10", "program": "dft", "energy_above_hull_meV_per_atom": 2, "magnetic_order": "none"}, "notes_on_the_results": {"notes": ["The field's k-mesh was a little too coarse. So HSE06's response is corrected by two thirds of the change that r²SCAN shows from that mesh to a converged one, since HSE06's electronic permittivity changed by about that share in our tests. Uncorrected, the mean electronic permittivity is 8.37.", "Where the gap without exact exchange is narrow or closed, as it is here, HSE06's electronic permittivity can be far off."]}, "run_times": {"this_property": ["HSE06 single point (8 atoms, 36 k-points): 21 s on 16 vCPUs (AMD EPYC).", "HSE06 DFPT permittivity and Born charges with their ground state (8 atoms, 36 k-points): 18 min on 16 vCPUs (AMD EPYC).", "HSE06 DFPT permittivity and Born charges with their ground state (8 atoms, 147 k-points): 37 min on 32 vCPUs (AMD EPYC).", "r²SCAN DFPT permittivity and Born charges with their ground state, 2 runs (8 atoms): 44 s (36 k-points) and 3.0 min (147 k-points) on 16 vCPUs (AMD EPYC).", "r²SCAN DFPT permittivity and Born charges with their ground state (8 atoms, 120 k-points, 420-point k-mesh for the density and further k-points of its own for the field's response): 99 s on 16 vCPUs (AMD EPYC).", "Together these used 26 vCPU-hours."]}}